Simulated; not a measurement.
{"formula": "PaOsPO", "space_group": "P4/nmm", "property": "orbital make-up of the electronic states", "method": {"name": "r²SCAN, with Löwdin's projections of the states", "program": "our DFT code", "known_error": "In our tests on 61 crystals, our DFT code and VASP agreed within 0.05 eV on a centre and 1 point on a share nine times in ten, but another choice of orbitals often changes a share by 10 to 60% of itself, and typically moves a centre by 0.1 eV, or by 0.3 for an early metal's d and 0.7 for a metal's p."}, "notes": ["Our DFT code projects the states on free atoms' orbitals, made orthogonal by Löwdin's method, and our own script averages over energy, so counts and shares are approximate.", "A shell's centre is the mean energy of the middle 80% of its filled states, over all its element's atoms, and its marks are the means around their 10% and 90% points. Its count includes its share of the bonds, so a formally empty shell has one too.", "What a shell has below the lowest energy that is counted, as in the 2s bands of N, O and F, is left out, so its count can be short.", "Energies are from the valence-band top, and states are counted down to −12 eV. A shell may have gaps between its marks, so its centre is a mean and needn't be a level. Weight in a distant band can pull a mark far out, and the centre too.", "In reality the 5f states of Pa are much changed by spin–orbit coupling and by correlation, which are left out, so their figures are only a rough guide.", "The shares of the highest filled and the lowest empty state are means over any states that are degenerate with them. Those within 0.3 eV can differ, since a flatter band nearby can outweigh that state.", "The rest of the states lies in shells that aren't named, such as most elements' outer s, or in no orbital, as between the atoms. Most metals' empty p shells aren't projected on, so their neighbours' counts and shares take in part of that weight.", "The d shell of Pa is wide enough to take in part of the neighbours' states, so its weight in the filled states can be too high.", "These states are calculated without spin–orbit coupling, which would split Os 5d, and could mix or swap the make-up of the band edges.", "The remaining notes are on the crystal's structure and ground state.", "Few compounds of Pa have been made, so a missing competing phase is likelier than usual."], "caution": "The crystal's structure or ground state is in some doubt; see the notes after the results.", "values": {"filled_shells": {"Pa 6d": {"electrons_per_atom": 2.0, "centre_eV": -4.71, "lower_mark_eV": -7.4, "upper_mark_eV": -0.7}, "Pa 5f": {"electrons_per_atom": 1.7, "centre_eV": -2.21, "lower_mark_eV": -6.2, "upper_mark_eV": -0.5}, "Os 5d": {"electrons_per_atom": 6.8, "centre_eV": -3.59, "lower_mark_eV": -6.7, "upper_mark_eV": -1.2}, "P 3p": {"electrons_per_atom": 3.3, "centre_eV": -5.33, "lower_mark_eV": -7.5, "upper_mark_eV": -2.1}, "O 2p": {"electrons_per_atom": 4.6, "centre_eV": -6.1, "lower_mark_eV": -7.2, "upper_mark_eV": -4.6}}, "shares_within_0.3_eV_of_the_valence_band_top_percent": {"Pa 5f": 39, "Os 5d": 28, "Pa 6d": 14, "P 3p": 10, "O 2p": 2, "the rest": 8}, "shares_within_0.3_eV_of_the_conduction_band_bottom_percent": {"Pa 5f": 77, "Os 5d": 10, "Pa 6d": 7, "P 3p": 5, "the rest": 1}, "shares_of_the_highest_filled_state_percent": {"Os 5d": 95, "Pa 5f": 4, "the rest": 1}, "shares_of_the_lowest_empty_state_percent": {"Pa 5f": 89, "P 3p": 5, "Os 5d": 4, "the rest": 1}}, "structure": {"origin_choice": 2, "cell": {"a": 3.966, "c": 7.681}, "sites": [["Pa", "2c", 0.25, 0.25, 0.3301], ["Os", "2a", 0.75, 0.25, 0], ["P", "2c", 0.25, 0.25, 0.8384], ["O", "2b", 0.75, 0.25, 0.5]], "relaxed_in": "r²SCAN", "starting_structure": "a calculated one from the Alexandria database"}, "ground_state": {"method": "r²SCAN", "program": "our DFT code", "energy_above_hull_meV_per_atom": 0, "magnetic_order": "none"}, "notes_on_the_results": {"notes": ["The remaining notes are on the crystal's structure and ground state.", "In r²SCAN, a gap as narrow as this crystal's is often half the real one, or less.", "Spin–orbit coupling takes the ground state's density of states at the Fermi level from 0.00 to 0.08 per eV per atom."]}, "run_times": {"this_property": ["Our DFT code, r²SCAN single point with density of states (8 atoms, 405 k-points, 1,568-point k-mesh for the density of states): 7 s on 16 vCPUs (AMD EPYC)."]}}